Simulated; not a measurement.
{"formula": "PoO2", "space_group": "Fm-3m", "property": "point defect", "of": {"defect": "O vacancy"}, "method": {"name": "r²SCAN supercell at one k-point, searched from several starting structures in PBEsol, corrected for its size, and set against HSE06's band edges", "program": "VASP 6.6.1, with our DFT code for the band edges and the permittivity, and pydefect 0.10.1 for the correction", "known_error": "Seven anion vacancies' levels were 0.6 eV from measured ones on average; formation energies were 0.5 eV off for Schottky and Frenkel pairs, nearly all in halides, and a like calculation of neutral oxygen vacancies was 0.8 eV off."}, "notes": ["In such a compound of Po, HSE06's gap may be too wide as well as too narrow, and the levels' depths err with it. The edges' error also passes into the formation energies of charged states, and of those with a shallow or localised carrier.", "The remaining notes are on the crystal's structure and ground state.", "A real form can lie above another if it is made at high pressure or temperature. DFT can also misrank two forms, as r²SCAN puts rutile above anatase, and hcp Co above bcc.", "Nearly all the compounds of Po from which the hull is built are copies of like elements' compounds, so a missing competing phase is likelier than usual.", "Without spin–orbit coupling, the gap in r²SCAN of a compound of Pb, Bi or Po can be far wider than the real one, as it is in PbTe and Bi₂Te₃.", "With spin–orbit coupling a gap in r²SCAN is usually too narrow, so it needn't be nearer the real one than the gap without."], "caution": "Some of these results are doubtful; see the notes after them.", "values": {"host_band_gap_eV": 2.58, "stable_charges": null, "transition_levels": [{"charges": "+2/0", "above_valence_band_eV": 2.27, "below_conduction_band_eV": 0.31}], "formation_energy_with_fermi_level_at_valence_band_top_eV": {"+2": -2.81, "0": 1.73}, "formation_energy_with_fermi_level_in_mid_gap_eV": -0.23, "growth_for_these_energies": {"favours_the_defect": "most", "chemical_potentials_from_elements_at_0_K_eV": {"O": -1.52}, "in_equilibrium_with": ["elemental Po"]}, "opposite_growth": {"chemical_potentials_from_elements_at_0_K_eV": {"O": -1.1}, "in_equilibrium_with": ["O₂ gas at 1000 K and 1 bar"], "adds_to_formation_energy_eV": 0.43}}, "structure": {"cell": {"a": 5.453}, "sites": [["Po", "4a", 0, 0, 0], ["O", "8c", 0.25, 0.25, 0.25]], "relaxed_in": "r²SCAN", "starting_structure": "a measured one from the Crystallography Open Database"}, "ground_state": {"method": "r²SCAN", "program": "our DFT code", "energy_above_hull_meV_per_atom": 73, "magnetic_order": "none"}, "notes_on_the_results": {"notes": ["Charges from +2 to 0 were calculated, in a supercell of 60 atoms whose images lie 10.2 Å apart. There, at one mean-value k-point, away from Γ, VASP relaxed five defect structures with PBEsol, and then, with r²SCAN, the best at each charge that the defect held. A relaxation stops, often at its first step in the second functional, once it is predicted to gain under 4 meV more in the first or 8 meV in the second, and that gain is counted. One that runs out of steps may have up to 50 meV left. The size correction (after Kumagai and Oba) uses a static permittivity of over 200.", "Aligned by the mean electrostatic potential, HSE06's valence-band top lies 0.51 eV below r²SCAN's, and its conduction-band bottom 0.13 eV above r²SCAN's, whose gap is 1.94 eV with the supercell's settings. These values leave out spin–orbit coupling, which narrows the ground state's gap by 0.62 eV. Unless it is said below, a deep level stays put while those edges move, so its depth changes by that edge's shift.", "The level (+2/0) takes more than one electron at once (negative U), and there the charge +1 lies 0.31 eV higher by a hydrogen-like estimate.", "At a charge of +2, its 4 nearest Po (at first 2.36 Å away) move about 0.2 Å outwards, and its 6 nearest O (at first 2.73 Å away) move about 0.15 Å inwards. At a charge of 0, its 4 nearest Po (at first 2.36 Å away) move about 0.05 Å outwards, and its 6 nearest O (at first 2.73 Å away) move about 0.05 Å outwards.", "No run was made at a negative charge, since the search stops where PBEsol shows no level of the defect's own for more electrons, so such a state isn't ruled out.", "A separate search, for the crystal's doping limits, found this defect lower, with a formation energy at the valence-band top of −4.18 eV at a charge of +3. So which charges are stable isn't settled, nor is any level or energy that this undercuts.", "These numbers aren't settled, and are only for information. The charges that came out stable are +2 and 0.", "O₂ is taken as no richer than at 1000 K and 1 bar, and all else is at 0 K. With the Fermi level less than 1.41 eV above the valence-band top its energy is below zero, so it would form until it had pushed the Fermi level back.", "The remaining notes are on the crystal's structure and ground state.", "Its volume ends 9% smaller than in the measured structure from which it began, which is beyond the usual error.", "The crystal lies 73 meV per atom above another structure of this formula, one built by analogy with a form of TeO₂, in space group Pbca."]}, "run_times": {"this_property": ["Our DFT code, r²SCAN single point (3 atoms, 6×6×6 k-mesh): 2 s on 4 vCPUs (AMD EPYC).", "Our DFT code, HSE06 single point with band energies (3 atoms, 6×6×6 k-mesh, bands at 2 k-points): 9 s on 16 vCPUs (AMD EPYC).", "Our DFT code, r²SCAN single point with band energies (3 atoms, 432 k-points, bands at 4 k-points): 2 s on 4 vCPUs (AMD EPYC).", "Our DFT code, r²SCAN DFPT Γ-point phonons, permittivity and Born charges with their ground state (3 atoms, 6×6×6 k-mesh, 6×6×6 k-mesh for the field's response in a reduced basis, 10×10×10 k-mesh for the sum of the electric susceptibility): 22 s on 4 vCPUs (Intel Xeon 6975P-C).", "Our DFT code, r²SCAN DFPT Γ-point phonons with their ground state (3 atoms, 1,024 k-points): 1.9 min on 4 vCPUs (AMD EPYC 7R43).", "pydefect, finite-size charge corrections, 4 runs: 2 to 3 s each on 4 vCPUs (AMD EPYC), summing to 9 s.", "Its runs, timed or not, include those on the perfect crystal, and any on an element, but not those behind its hull of competing phases."]}}